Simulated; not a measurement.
{"formula": "C3H8S2", "space_group": "P2_1/c", "property": "orbital make-up of the electronic states", "method": {"name": "r²SCAN+rVV10, with Löwdin's projections of the states", "program": "our DFT code", "known_error": "In our tests on 61 crystals, our DFT code and VASP agreed within 0.05 eV on a centre and 1 point on a share nine times in ten, but another choice of orbitals often changes a share by 10 to 60% of itself, and typically moves a centre by 0.1 eV, or by 0.3 for an early metal's d and 0.7 for a metal's p."}, "notes": ["Our DFT code projects the states on free atoms' orbitals, made orthogonal by Löwdin's method, and our own script averages over energy, so counts and shares are approximate.", "A shell's centre is the mean energy of the middle 80% of its filled states, over all its element's atoms, and its marks are the means around their 10% and 90% points. Its count includes its share of the bonds, so a formally empty shell has one too.", "Energies are from the valence-band top, and states are counted down to −12 eV, or −17 for C 2p and S 3p. A shell may have gaps between its marks, so its centre is a mean and needn't be a level. Weight in a distant band can pull a mark far out, and the centre too.", "The shares of the highest filled and the lowest empty state are means over any states that are degenerate with them. Those within 0.3 eV can differ, since a flatter band nearby can outweigh that state.", "The remaining notes are on the crystal's structure and ground state.", "In a crystal of molecules, the gap in r²SCAN+rVV10 was typically 35 to 45% narrower than by G₀W₀ in our tests."], "caution": "Some of these results are doubtful; see the notes after them.", "values": {"filled_shells": {"C 2p": {"electrons_per_atom": 3.4, "centre_eV": -5.53, "lower_mark_eV": -9.1, "upper_mark_eV": -3.5}, "H 1s": {"electrons_per_atom": 0.6, "centre_eV": -5.71, "lower_mark_eV": -9.8, "upper_mark_eV": -2.8}, "S 3p": {"electrons_per_atom": 4.2, "centre_eV": -2.69, "lower_mark_eV": -8.2, "upper_mark_eV": -0.2}}, "shares_within_0.3_eV_of_the_valence_band_top_percent": {"S 3p": 89, "H 1s": 6, "C 2p": 3, "the rest": 1}, "shares_within_0.3_eV_of_the_conduction_band_bottom_percent": {"S 3p": 39, "C 2p": 14, "H 1s": 9, "the rest": 38}, "shares_of_the_highest_filled_state_percent": {"S 3p": 90, "H 1s": 6, "C 2p": 3, "the rest": 1}, "shares_of_the_lowest_empty_state_percent": {"S 3p": 38, "C 2p": 11, "H 1s": 10, "the rest": 41}}, "structure": {"cell": {"a": 6.812, "b": 10.389, "c": 7.793, "beta": 108.54}, "sites": [["C", "4e", 0.0824, 0.2153, 0.2195], ["C", "4e", 0.2264, 0.6084, 0.9334], ["C", "4e", 0.4098, 0.5631, 0.6689], ["H", "4e", 0.0355, 0.6648, 0.2386], ["H", "4e", 0.0816, 0.1807, 0.087], ["H", "4e", 0.2333, 0.1976, 0.3197], ["H", "4e", 0.2395, 0.6617, 0.0576], ["H", "4e", 0.2616, 0.5074, 0.9689], ["H", "4e", 0.2502, 0.5539, 0.5799], ["H", "4e", 0.4706, 0.0308, 0.2235], ["H", "4e", 0.4953, 0.1018, 0.9082], ["S", "4e", 0.0374, 0.1137, 0.7159], ["S", "4e", 0.4221, 0.676, 0.8475]], "relaxed_in": "r²SCAN+rVV10", "starting_structure": "a calculated one from the Materials Project"}, "ground_state": {"method": "r²SCAN+rVV10", "program": "our DFT code", "energy_above_hull_meV_per_atom": 65, "magnetic_order": "none"}, "notes_on_the_results": {"notes": ["The rest of the states lies in shells that aren't named, such as most elements' outer s, or in no orbital, as between the atoms. At the lowest empty state it is so large that the named shells are a poor description."]}, "run_times": {"this_property": ["Our DFT code, r²SCAN+rVV10 single point with density of states (52 atoms, 48 k-points, 432-point k-mesh for the density of states): 43 s on 16 vCPUs (AMD EPYC)."]}}